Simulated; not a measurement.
{"film": "amorphous In–Ga–Zn oxide (In:Ga:Zn = 1:1:2)", "defect": "two H in an oxygen vacancy", "method": "Plane-wave PAW DFT in VASP 6.6.1, with the potentials In_d, Ga_d_GW, Zn, O and H, at 450 eV, in a periodic amorphous cell of about 72 metal atoms, made self-consistent at the one k-point (¼, ¼, ¼). Each run begins with a rough one in PBEsol, which in a charged cell gives a BRMIX warning, as it starts from neutral atoms. Every run is a single point at a structure that r²SCAN relaxed in our DFT code, in a cell that a learned potential had quenched. A defect's structure is a minimum from a search about one site. It needn't be the lowest there, nor its charge the stable one. The cell has one defect for about 100 O, and a uniform background cancels any charge. Its O are matched to the perfect film's by the least movement, which also names any vacant site, and a distance from the defect is from the nearest of that site and its H. r²SCAN and LAK are meta-GGAs, and HSE06 is a screened hybrid. A hyperfine coupling, as ESR or ENDOR sees it, is between the cell's one unpaired electron and a nucleus, with the atoms at rest, scalar relativity and no spin–orbit coupling. It has an isotropic (Fermi contact) part and a dipolar one, and its principal values include both. The core's polarisation is included for O, and left out for the metals. The nuclear g-factors are 5.586 for ¹H, −0.758 for ¹⁷O, 1.231 for ¹¹⁵In, 1.344 for ⁶⁹Ga and 0.350 for ⁶⁷Zn, from PySCF's table. An atom's spin is that within its own sphere, so the atoms' spins add up to less than one, and H's small sphere holds only about 37% of a neutral H atom's. The spread is the share of the atoms over which the spin lies, by the participation ratio of their spins' sizes. The pattern's standard deviation is that in field of all the ESR lines together, resolved splittings included, from the couplings of all the cell's In, Ga and H, taken as those isotopes, over all directions, at a g of 2 and in a much greater field. It isn't one line's width, and where one nucleus gives most of it, ESR may see separate lines. In, Ga and Zn count as bonded to O within 2.65, 2.35 and 2.5 Å, and to H within 2.45, 2.2 and 2.25, and H to O within 1.3.", "film's_making": "The film is modelled by 8 cubic, periodic and stoichiometric cells of 162 atoms, with no surface and no hydrogen of their own. A learned potential cooled each from a melt, at 30 K/ps from 1,900 to 700 K, at no pressure. Most compositions were cooled more slowly, but those like this one then tend to crystallise. r²SCAN relaxed the cells to zero pressure, though a cube keeps a shear stress of about 1 GPa, and aged them: it put a vacancy (neutral, and +2) or a proton at each O, or a hydride beside each metal atom, relaxed, undid that and relaxed again, and kept any form that was over 0.04 eV lower with no O–O or metal–metal bond. A wider search can still find lower ones. A sputtered or ALD film isn't made so, and its structure may differ.", "known_errors": "Such a form is almost never the stable one, and many sites have none. Of about 2,100, 99% lay over the mean of the two neighbouring charges in HSE06, and a neutral H atom by 1.7 to 3.2 eV. In eight small radicals in r²SCAN, each element's largest principal values were on average within 3% of those of PySCF with all electrons. In another, whose spin lies in a p orbital of O, r²SCAN's isotropic part there was 50% too large, and HSE06's 4%. At a Zn with spin in its d shell, the core's term that is left out can exceed the isotropic coupling. In six defects' cells in r²SCAN, four k-points moved the largest isotropic coupling by at most 3%, though in three the gap closed, so a larger cell, which wasn't tried, might not hold the electron so. LAK's and HSE06's values are at r²SCAN's structure, and would differ at their own. No second code has repeated a film.", "lab_check": "Against the largest principal values at ten nuclei, of interstitial Zn in ZnSe, H in CaF₂, muonium in MgO and the radicals ZnH, GaO and InO, HSE06's median miss was 5%, with eight within 30%, which passes our bars of 15% and three quarters. r²SCAN's was 5%, and LAK's 6%. But the only Ga and In among them, in GaO and InO, were 46 and 68% too small in HSE06, 30 and 44% in r²SCAN, and 10 and 12% in LAK. We found no measured coupling of a vacancy, or in a film.", "series": "Hyperfine couplings: pairs of H in oxygen vacancies in amorphous In–Ga–Zn oxide (In:Ga:Zn = 1:1:2)", "cell": {"name": "cell 7, site 108", "atoms_with_no_defect": "In18 Ga18 Zn36 O90", "side_Å": 12.91, "film's_density_g/cm³": 5.67}, "charge": "+1", "hydrogen_is": "two H on metals", "metals_about_the_vacant_site_in_the_perfect_film": "GaZn2", "about_this_form": ["This form is a minimum in r²SCAN, but not in HSE06. Relaxing it in HSE06 in our DFT code led to another structure, with a move of 1.6 Å and a formation energy about 0.6 eV lower. All values here, HSE06's included, are at r²SCAN's structure.", "The perfect film here is a lower form of the cell, to which the search for this defect led."], "electrons": "one fewer than O²⁻, OH⁻, H⁻ and H₂ need, as with a neutral H atom or a hole on O", "energy_over_the_mean_of_the_two_neighbouring_charges'_forms_in_HSE06_in_dft,_which_is_positive_if_this_form_is_never_the_stable_one_eV": 2.52, "spin's_spread": {"r²SCAN": 0.072, "LAK": 0.076, "HSE06": 0.05}, "atom_with_the_most_spin_in_its_sphere": {"r²SCAN": "H 161", "LAK": "H 161", "HSE06": "H 161"}, "nuclei,_which_are_any_H_and_the_atoms_with_the_most_spin_or_contact_density": [{"nucleus": "¹H of atom 161", "neighbours_(and_how_many_O_each_metal_has)": "Zn at 1.70 Å (3 O), Zn at 1.86 Å (4 O); nearest O at 2.51 and 2.54 Å; H at 2.27 Å", "spin_in_s,_p_and_d": {"r²SCAN": "0.173 0.001 0.000", "LAK": "0.168 0.001 0.000", "HSE06": "0.222 0.001 0.000"}, "isotropic_coupling_MHz": {"r²SCAN": 668, "LAK": 644, "HSE06": 842}, "principal_values_MHz": {"r²SCAN": [666, 666, 672], "LAK": [642, 643, 648], "HSE06": [839, 840, 846]}}, {"nucleus": "¹H of atom 162", "neighbours_(and_how_many_O_each_metal_has)": "Ga at 1.63 Å (3 O), Zn at 1.90 Å (3 O); nearest O at 2.79 and 2.88 Å; H at 2.27 Å", "spin_in_s,_p_and_d": {"r²SCAN": "0.020 0.000 0.000", "LAK": "0.019 0.000 0.000", "HSE06": "0.022 0.000 0.000"}, "isotropic_coupling_MHz": {"r²SCAN": 78.5, "LAK": 74.1, "HSE06": 85.5}, "principal_values_MHz": {"r²SCAN": [75.4, 77.8, 82.2], "LAK": [71.2, 73.5, 77.5], "HSE06": [81.8, 84.4, 90.2]}}, {"nucleus": "⁶⁷Zn of atom 58", "neighbours": "O at 1.92, 1.93 and 1.96 Å; H at 1.70 Å; nearest metal Zn at 2.79 Å", "from_the_defect_Å": 1.7, "in_the_perfect_film": "O at 1.95, 1.96, 2.01 and 2.02 Å; nearest metal Zn at 2.64 Å", "moved_from_there_Å": 0.28, "spin_in_s,_p_and_d": {"r²SCAN": "0.000 0.028 0.053", "LAK": "-0.001 0.026 0.056", "HSE06": "-0.001 0.034 0.051"}, "isotropic_coupling_MHz": {"r²SCAN": -5.4, "LAK": -7.3, "HSE06": -10.5}, "principal_values_MHz": {"r²SCAN": [-11.6, 15.1, -19.6], "LAK": [13.2, -13.4, -21.9], "HSE06": [12.6, -18.6, -25.4]}}, {"nucleus": "¹⁷O of atom 106", "neighbours_(and_how_many_O_each_metal_has)": "Ga at 1.88 Å (4 O), Zn at 2.06 Å (4 O), In at 2.11 Å (5 O)", "from_the_defect_Å": 2.51, "in_the_perfect_film": "Ga at 1.86 Å (4 O), Zn at 2.03 Å (4 O), In at 2.09 Å (5 O)", "moved_from_there_Å": 0.05, "spin_in_s,_p_and_d": {"r²SCAN": "0.002 0.072 0.000", "LAK": "0.002 0.074 0.000", "HSE06": "0.002 0.069 0.000"}, "isotropic_coupling_MHz": {"r²SCAN": -9.7, "HSE06": -8.6}, "principal_values_MHz": {"r²SCAN": [4.0, 4.3, -37.4], "LAK": [0.0, 0.4, -39.7], "HSE06": [4.7, 4.9, -35.6]}}, {"nucleus": "¹⁷O of atom 160", "neighbours_(and_how_many_O_each_metal_has)": "Ga at 1.83 Å (4 O), Ga at 1.90 Å (4 O), Zn at 1.92 Å (3 O)", "from_the_defect_Å": 2.69, "in_the_perfect_film": "Ga at 1.82 Å (4 O), Ga at 1.88 Å (4 O), Zn at 1.95 Å (4 O)", "moved_from_there_Å": 0.13, "spin_in_s,_p_and_d": {"r²SCAN": "0.001 0.060 0.000", "LAK": "0.001 0.061 0.000", "HSE06": "0.001 0.067 0.000"}, "isotropic_coupling_MHz": {"r²SCAN": -9.1, "HSE06": -5.9}, "principal_values_MHz": {"r²SCAN": [2.9, 3.0, -33.1], "LAK": [-0.6, -0.8, -34.7], "HSE06": [7.5, 7.7, -32.9]}}, {"nucleus": "⁶⁷Zn of atom 67", "neighbours": "O at 1.94, 1.99, 2.07 and 2.08 Å; H at 1.86 Å; nearest metal Zn at 2.90 Å", "from_the_defect_Å": 1.86, "in_the_perfect_film": "O at 1.92, 1.97, 2.02 and 2.06 Å; nearest metal Zn at 2.82 Å", "moved_from_there_Å": 0.23, "spin_in_s,_p_and_d": {"r²SCAN": "-0.007 0.000 0.051", "LAK": "-0.007 -0.001 0.054", "HSE06": "-0.008 0.001 0.045"}, "isotropic_coupling_MHz": {"r²SCAN": -30.4, "LAK": -28.7, "HSE06": -35.1}, "principal_values_MHz": {"r²SCAN": [-18.4, -33.6, -39.1], "LAK": [-16.4, -31.8, -37.9], "HSE06": [-23.2, -38.8, -43.2]}}, {"nucleus": "⁶⁹Ga of atom 35", "neighbours": "O at 1.83, 1.85 and 1.86 Å; H at 1.63 Å; nearest metal Ga at 3.02 Å", "from_the_defect_Å": 1.63, "in_the_perfect_film": "O at 1.82, 1.83, 1.87 and 1.89 Å; nearest metal Ga at 3.00 Å", "moved_from_there_Å": 0.2, "spin_in_s,_p_and_d": {"r²SCAN": "0.002 0.006 0.002", "LAK": "0.001 0.005 0.001", "HSE06": "0.002 0.006 0.002"}, "isotropic_coupling_MHz": {"r²SCAN": 28.9, "LAK": 25.0, "HSE06": 34.2}, "principal_values_MHz": {"r²SCAN": [24.0, 24.5, 38.3], "LAK": [20.3, 20.8, 33.9], "HSE06": [28.7, 29.2, 44.6]}}, {"nucleus": "¹¹⁵In of atom 13", "neighbours": "O at 2.11, 2.12, 2.13, 2.15 and 2.19 Å; nearest metal Zn at 2.89 Å", "from_the_defect_Å": 3.03, "in_the_perfect_film": "O at 2.09, 2.12, 2.13, 2.17 and 2.18 Å; nearest metal Zn at 2.87 Å", "moved_from_there_Å": 0.07, "spin_in_s,_p_and_d": {"r²SCAN": "-0.001 -0.002 0.000", "LAK": "-0.002 -0.003 0.000", "HSE06": "-0.001 -0.002 0.000"}, "isotropic_coupling_MHz": {"r²SCAN": -31.7, "LAK": -42.5, "HSE06": -30.6}, "principal_values_MHz": {"r²SCAN": [-30.3, -31.9, -32.9], "LAK": [-40.8, -42.6, -44.1], "HSE06": [-29.5, -30.7, -31.7]}}], "ESR_pattern's_standard_deviation_mT": {"whole": {"r²SCAN": 13.1, "LAK": 13.1, "HSE06": 15.8}, "without_the_nucleus_that_adds_most": {"r²SCAN": 5.3, "LAK": 6.2, "HSE06": 4.9}}, "run_times": ["r²SCAN single point with spin, and hyperfine couplings, in VASP (163 atoms): 2,451 s on 16 vCPUs (AMD EPYC).", "LAK single point with spin, and hyperfine couplings, in VASP (163 atoms): 1,617 s on 16 vCPUs (Intel Xeon).", "HSE06 single point with spin, and hyperfine couplings, in VASP (163 atoms): 3,511 s on 32 vCPUs (AMD EPYC)."]}